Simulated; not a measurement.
{"formula": "MgInVO4", "space_group": "P4_122", "property": "band gap", "method": {"name": "HSE06, without phonons or spin–orbit coupling", "program": "dft", "known_error": "In our tests on seven magnetic oxides of Ti or V, HSE06's gap was 0.9 to 2.2 eV wider than the measured one."}, "notes": ["HSE06's band edges were sought on its k-mesh, at points where the ground state's bands lie at or near their edges, and where its own levels pointed to a narrower gap. So a place that symmetry doesn't fix is usually taken from those bands, and is only rough.", "HSE06 can hold up moments and open a false gap in a compound that is really a metal, as many with one d electron or a mixed valence are.", "HSE06 with spin–orbit coupling isn't set up here for magnets.", "Spin–orbit coupling, which is left out, may change this gap.", "Coordinates of k are in the reciprocal axes of the conventional cell.", "The remaining notes are on the crystal's structure and ground state.", "r²SCAN+U can choose the wrong magnetic order, or give one to a crystal that really has none."], "structure": {"cell": {"a": 6.079, "c": 8.731}, "sites": [["Mg", "4a", 0, 0.2499, 0], ["In", "4c", 0.2484, 0.2484, 0.375], ["V", "4b", 0.5, 0.2506, 0], ["O", "8d", 0.0281, 0.2583, 0.7604], ["O", "8d", 0.2572, 0.4765, 0.987]], "relaxed_in": "r²SCAN+U (U = 1 eV on V)", "starting_structure": "a calculated one from the Open Quantum Materials Database"}, "values": {"band_gap_eV": 2.41, "gap_type": "indirect", "valence_top_at": "near k = (0.47, 0.22, 0)", "conduction_bottom_at": "Γ", "least_direct_gap_eV": 2.48, "least_direct_gap_at": "Γ", "band_gap_with_spin_orbit_eV": null, "sizes_of_the_largest_moments_within_atomic_spheres_μB": {"V": 1.54}}, "ground_state": {"method": "r²SCAN+U", "program": "dft", "energy_above_hull_meV_per_atom": 21, "band_gap_eV": 1.28, "magnetic_order": "antiferromagnetic"}, "run_times": {"this_property": ["HSE06 single point with band energies (28 atoms, 32 k-points, bands at 2 k-points, spin-polarised): 2.3 min on 16 vCPUs (AMD EPYC)."]}}